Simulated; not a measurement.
{"material": "amorphous HfO₂", "defect": "H in place of O", "method": "These results are calculated by density functional theory, in the hybrid HSE06 unless a key names another functional. The film is modelled by 6 periodic cells, with no surface, which were chosen from 12 for a low energy and a wide gap. First the learned potential PET-MAD-S 1.6 quenched them from the melt at about 70 K/ps, with springs to keep hot anions from pairing. r²SCAN then aged each by keeping whichever of over 100 local disturbances lowered it, and r²SCAN+rVV10 relaxed it to zero stress. Plain r²SCAN then relaxed its atoms once more. Each site is a random O atom of a cell. The film only relaxes about the defect, and isn't melted or annealed with it, so an impurity that was there during growth may be bonded otherwise. Our plane-wave PAW DFT code relaxed each charge at fixed volume and spin, first in r²SCAN (500 eV) from distorted starts and from the neighbouring charges' structures, and then in HSE06 (450 eV) from the best of those, at Γ. Spin–orbit coupling and zero-point motion are left out. Charged cells have Kumagai and Oba's correction, and vertical levels that of Gake et al., both in our own code, with the film's dielectric constants from perturbation theory in r²SCAN, at Γ in one to three of its cells.", "known_error": "In our tests, mostly on vacancies, H and main-group guests in oxides and nitrides, a site's thermodynamic level in HSE06 moved by 0.05 eV in VASP at the same structures (root mean square), by 0.2 in a cell four times as large, and by 0.2 with 60% more starts, which moved a mean of six sites by 0.1. Most hardly moved, and a few by 1 eV or more. Those starts moved HSE06's vertical levels by 0.4 eV, and formation energies in both HSE06 and r²SCAN by 0.2, apart from two sites in Si₃N₄. Where we compared them, HSE06's gaps of such cells lay from about 1.5 eV under measured ones (SiO₂ and AlN) to about 1 over (Nb₂O₅), so whether a level near an edge is in a real film's gap isn't settled.", "check_against_measurements": "In HSE06, eleven vertical levels in amorphous oxides were 0.9 eV from measured absorption, photoemission and detrapping energies (root mean square), which misses our bar of 0.6, though an absorption also has the attraction that these leave out. The error in a change was 1.2 eV, against 2.1 for predicting none. HSE06's thermodynamic levels in two silicate glasses failed against redox potentials in melts: under 80% of pairs were in order, and changes were worse than predicting none. A melt compensates each charge and these cells don't, and the errors follow the defect's charge, by about 1 eV for each unit.", "definitions": "A level is the Fermi level at which two relaxed charges are equal in energy, whatever barrier lies between them. A vertical level keeps the atoms of its first charge, and has no attraction between electron and hole. Each method's edges are its own highest filled and lowest empty levels of the same cell with nothing added. They can be tail states, and they and the film's own traps can lie on the miscoordinated atoms that a fast quench leaves. U is the level at which a charge gains an electron less that at which it loses one. It is given only at sites where every carrier is on or beside the defect, so its mean needn't be the difference of the mean levels. A carrier counts as spread if under about half of it lies in a sphere of 15 atoms' volume. So small a cell can't hold a shallow, hydrogen-like state. A state with no unpaired electron is spin-restricted. Each method has its own state of each charge, which is the lowest that it found, except that one with a spread carrier has to be 0.7 eV lower to count, and one with a carrier trapped elsewhere 0.5 eV. Charges that weren't tried can be lower, as the film itself can trap further carriers. A bond is any contact within 0.45 Å of the covalent radii's sum that no third atom bridges at over 80°. Formation energies have the Fermi level at the method's own valence edge, and exchange atoms with H₂ molecules and O₂ molecules. They leave out what the glass itself gained, where undoing the defect shows a gain. An atom's spin or share is that in its Voronoi cell.", "charges_tried": ["+1", "0", "−1"], "site": "5 of 6", "place_angstrom": [1.25, 2.38, 4.8], "bonds_of_the_O_that_was_there_in_r2scan": "Hf at 2.03, Hf at 2.09, Hf at 2.17 Å", "the_host_cells_atoms_by_number_of_bonds_in_r2scan": {"Hf": {"5": 1, "6": 17, "7": 16, "8": 1, "9": 1}, "O": {"2": 2, "3": 48, "4": 22}}, "structure_before_relaxing_made_from_the_r2scan_host": {"lattice_angstrom": [[11.121, 0.202, -0.323], [0.203, 11.042, -0.149], [-0.323, -0.149, 10.817]], "positions_angstrom": {"Hf1": [4.98, 5.27, 3.17], "Hf2": [10.66, 5.91, 9.07], "Hf3": [10.78, 9.32, 4.62], "Hf4": [8.72, 0.39, 9.89], "Hf5": [2.32, 7.56, 9.04], "Hf6": [1.1, 0.61, 3.82], "Hf7": [5.89, 2.84, 9.09], "Hf8": [9.4, 3.11, 7.99], "Hf9": [2.0, 3.44, 8.98], "Hf10": [10.93, 4.09, 4.29], "Hf11": [3.6, 10.79, 1.56], "Hf12": [7.27, 9.58, 3.83], "Hf13": [7.41, 6.51, 8.43], "Hf14": [3.95, 2.83, 0.96], "Hf15": [3.06, 3.45, 5.33], "Hf16": [5.07, 8.08, 0.46], "Hf17": [4.77, 7.04, 6.09], "Hf18": [9.9, 5.91, 1.85], "Hf19": [1.32, 6.04, 6.31], "Hf20": [1.15, 1.34, 0.29], "Hf21": [9.69, 2.65, 1.61], "Hf22": [2.74, 8.35, 3.7], "Hf23": [10.43, 8.99, 8.41], "Hf24": [6.66, 0.23, 1.15], "Hf25": [2.11, 5.66, 0.87], "Hf26": [8.87, 1.4, 5.24], "Hf27": [3.83, 10.67, 5.91], "Hf28": [0.79, 0.04, 7.75], "Hf29": [7.2, 9.42, 6.94], "Hf30": [5.41, 1.33, 4.02], "Hf31": [8.52, 8.48, 0.38], "Hf32": [6.93, 5.32, 0.62], "Hf33": [4.43, 10.72, 9.2], "Hf34": [6.43, 3.91, 5.71], "Hf35": [0.59, 8.79, 1.26], "Hf36": [8.18, 6.65, 5.09], "O37": [8.67, 4.35, 1.07], "O38": [10.14, 7.97, 1.64], "O39": [5.57, 1.1, 10.1], "O40": [9.6, 5.77, 3.84], "O41": [1.12, 7.64, 5.08], "O42": [0.56, 7.69, 10.29], "O43": [5.56, 6.47, 1.66], "O44": [5.19, 10.17, 0.38], "O45": [9.01, 8.42, 4.2], "O46": [3.94, 3.25, 9.78], "O47": [5.96, 7.8, 7.59], "O48": [0.91, 9.47, 3.23], "O49": [6.46, 4.76, 9.46], "O50": [1.7, 5.43, 9.55], "O51": [2.92, 0.15, 7.9], "O52": [0.31, 6.98, 7.92], "O53": [10.58, -0.02, 9.11], "O54": [3.12, 10.57, 3.61], "O55": [3.07, 6.75, 7.3], "O56": [9.07, 7.45, 9.44], "O57": [3.5, 6.95, 0.02], "O58": [9.49, 2.67, 3.74], "O59": [3.82, 1.52, 5.39], "O60": [0.0, 3.83, 8.78], "O61": [4.81, 3.33, 3.99], "O62": [5.56, 10.47, 4.6], "O63": [1.73, 7.18, 2.15], "O64": [0.06, 5.55, 0.54], "O65": [4.97, 1.23, 2.02], "O66": [7.13, 9.21, 1.81], "O67": [4.55, 5.03, 5.66], "O68": [10.21, 1.58, 6.78], "O69": [8.44, 3.38, 6.28], "O70": [6.57, 8.01, 5.03], "O71": [6.51, 7.24, 10.26], "O72": [10.36, 2.31, -0.39], "O73": [5.53, 10.49, 7.42], "O74": [10.8, 5.14, 6.0], "O75": [7.87, 2.03, 8.84], "O76": [2.0, 3.34, 0.27], "O77": [7.16, 0.42, 3.14], "O78": [8.53, 7.67, 6.91], "O79": [7.39, 10.06, 10.35], "O80": [1.75, 4.89, 4.66], "O81": [3.7, 8.69, 5.56], "O82": [8.36, -1.0, 8.35], "O83": [6.99, 5.67, 6.59], "O84": [2.42, 1.56, 2.18], "O85": [3.38, 4.58, 2.01], "O86": [4.05, 6.82, 4.01], "O87": [1.18, 1.61, 9.02], "O88": [6.84, 5.29, 4.09], "O89": [5.77, 3.83, 1.31], "O90": [3.92, 8.78, 2.04], "O91": [2.39, 3.99, 7.09], "O92": [8.87, 5.04, 8.53], "O93": [8.27, 1.39, 0.86], "O94": [10.12, 9.84, -0.04], "O95": [8.08, 10.58, 5.48], "O96": [11.11, 1.24, 1.8], "O97": [1.44, 9.28, 8.47], "O98": [1.82, 10.35, 0.72], "O99": [5.49, 3.0, 7.24], "O100": [10.67, 9.74, 6.53], "O101": [1.69, 10.79, 5.66], "O102": [6.91, 2.06, 5.01], "O103": [10.45, 11.26, 4.11], "O104": [3.31, 0.96, -0.1], "O105": [8.13, 6.72, 1.45], "O106": [3.96, 8.71, 9.39], "O107": [11.02, 4.19, 2.27], "H108": [1.25, 2.38, 4.8]}}, "gap_in_hse06_ev": 5.72, "gap_in_r2scan_ev": 4.56, "levels": [{"charges": "+1/0", "above_valence_edge_in_hse06_ev": 4.84, "below_conduction_edge_in_hse06_ev": 0.88, "above_valence_edge_in_r2scan_ev": 4.0, "notes_on_hse06": ["Here the spin changes on the atoms beside the H, and hardly on the H itself."]}, {"charges": "0/−1", "above_valence_edge_in_hse06_ev": 4.44, "below_conduction_edge_in_hse06_ev": 1.28, "above_valence_edge_in_r2scan_ev": 3.66, "notes_on_hse06": ["Here a carrier lies mainly on the film's atoms beyond the defect's first neighbours at charge −1, in a trap that the film has anyway or that the defect made."]}, {"charges": "+1/−1", "above_valence_edge_in_hse06_ev": 4.64, "below_conduction_edge_in_hse06_ev": 1.08, "above_valence_edge_in_r2scan_ev": 3.83, "notes_on_hse06": ["Here a carrier lies mainly on the film's atoms beyond the defect's first neighbours at charge −1, in a trap that the film has anyway or that the defect made."]}], "vertical_levels": [{"from_charge": "0", "to_charge": "+1", "above_valence_edge_in_hse06_ev": 3.65, "below_conduction_edge_in_hse06_ev": 2.06}], "states_in_hse06": [{"charge": "+1", "unpaired_electrons": 0, "lowest_of_the_charges_tried_at_fermi_levels": "below 4.64 eV", "formation_energy_in_hse06_ev": 1.23, "formation_energy_in_r2scan_ev": 2.24, "correction_included_in_hse06_ev": 0.04, "bonds_of_the_added_H": "Hf at 2.00, Hf at 2.02 Å", "unpaired_electrons_tried_in_either_method": [0], "starts": {"HSE06": 1, "r²SCAN": 8}, "largest_force_ev_per_angstrom": 0.026, "relaxed_positions_of_atoms_that_moved_over_0.15_angstrom": {"Hf15": [3.42, 3.57, 5.63], "Hf23": [10.4, 8.93, 8.25], "Hf34": [6.59, 3.95, 5.7], "O61": [4.98, 3.43, 4.1], "O67": [4.71, 5.13, 5.85], "O80": [1.86, 4.59, 4.79], "O83": [7.27, 5.63, 6.6], "O91": [2.41, 4.04, 7.24], "O94": [10.04, 9.94, 0.17], "O99": [5.38, 3.0, 7.11], "O101": [1.69, 10.96, 5.66], "H108": [0.94, 2.23, 4.83]}}, {"charge": "0", "unpaired_electrons": 1, "carriers": "on or beside the defect", "formation_energy_in_hse06_ev": 6.07, "formation_energy_in_r2scan_ev": 6.23, "bonds_of_the_added_H": "Hf at 1.98, Hf at 1.99 Å", "atoms_with_most_spin": [{"atom": "Hf10", "spin": 0.32, "from_the_added_atom_angstrom": 2.0, "bonds": "O at 1.94, H at 1.98, O at 2.04, O at 2.13, O at 2.18, O at 2.36 Å"}, {"atom": "Hf26", "spin": 0.23, "from_the_added_atom_angstrom": 3.4, "bonds": "O at 2.05, O at 2.08, O at 2.11, O at 2.11, O at 2.18, O at 2.26 Å"}, {"atom": "H108", "spin": 0.1}], "unpaired_electrons_tried_in_either_method": [1], "starts": {"HSE06": 1, "r²SCAN": 13}, "largest_force_ev_per_angstrom": 0.007, "relaxed_positions_of_atoms_that_moved_over_0.15_angstrom": {"Hf1": [4.91, 5.4, 3.39], "Hf3": [10.71, 9.21, 4.43], "Hf10": [10.41, 3.84, 4.42], "Hf14": [4.07, 2.79, 0.8], "Hf15": [3.73, 3.65, 5.87], "Hf17": [4.71, 7.28, 6.18], "Hf19": [1.48, 5.92, 6.15], "Hf23": [10.4, 8.84, 8.1], "Hf27": [3.76, 10.82, 5.87], "Hf30": [5.53, 1.43, 4.06], "Hf34": [6.76, 3.98, 5.66], "O41": [1.09, 7.54, 4.95], "O45": [8.91, 8.45, 4.05], "O46": [3.88, 3.14, 9.6], "O49": [6.47, 4.89, 9.35], "O52": [0.33, 6.8, 7.88], "O53": [10.59, -0.32, 9.11], "O58": [8.97, 2.55, 3.5], "O59": [3.85, 1.68, 5.33], "O61": [5.2, 3.47, 4.14], "O64": [0.17, 5.52, 0.68], "O67": [4.99, 5.31, 5.78], "O68": [10.1, 1.41, 6.97], "O69": [8.79, 3.42, 6.08], "O70": [6.54, 8.14, 5.13], "O72": [10.34, 2.19, -0.51], "O74": [11.18, 4.85, 5.88], "O78": [8.66, 7.8, 6.89], "O80": [2.64, 4.92, 4.78], "O81": [3.52, 8.84, 5.65], "O83": [7.47, 5.62, 6.59], "O85": [3.65, 4.53, 1.95], "O86": [4.17, 7.06, 4.11], "O89": [5.97, 3.61, 0.61], "O91": [2.43, 4.03, 7.24], "O94": [10.03, 9.97, 0.27], "O97": [1.46, 9.16, 8.27], "O99": [5.48, 3.25, 7.18], "O100": [10.73, 9.7, 6.32], "O101": [1.67, 11.17, 5.67], "O102": [6.95, 1.96, 5.3], "O107": [10.85, 4.09, 2.45], "H108": [0.84, 2.42, 4.62]}}, {"charge": "−1", "unpaired_electrons": 0, "carriers": "some trapped elsewhere in the film", "lowest_of_the_charges_tried_at_fermi_levels": "above 4.64 eV", "formation_energy_in_hse06_ev": 10.51, "formation_energy_in_r2scan_ev": 9.89, "correction_included_in_hse06_ev": 0.18, "bonds_of_the_added_H": "Hf at 2.04, Hf at 2.17 Å", "trapped_pairs": [{"what": "a pair of electrons", "mainly_on": [{"atom": "Hf34", "share": 0.22, "from_the_added_atom_angstrom": 4.7, "bonds": "O at 2.00, O at 2.12, O at 2.17, O at 2.19, O at 2.28, O at 2.32, O at 2.54 Å"}, {"atom": "Hf10", "share": 0.22, "from_the_added_atom_angstrom": 2.2, "bonds": "O at 1.92, O at 2.09, O at 2.09, O at 2.17, H at 2.17, O at 2.23 Å"}, {"atom": "Hf36", "share": 0.17, "from_the_added_atom_angstrom": 5.3, "bonds": "O at 2.06, O at 2.08, O at 2.10, O at 2.17, O at 2.21, O at 2.25 Å"}]}], "other_minima": [{"uncorrected_energy_over_this_in_hse06_ev": 0.65, "unpaired_electrons": 0, "carriers": "on or beside the defect"}, {"uncorrected_energy_over_this_in_hse06_ev": 0.69, "unpaired_electrons": 2, "carriers": "some away from the defect"}, {"uncorrected_energy_over_this_in_hse06_ev": 0.87, "unpaired_electrons": 2, "carriers": "some away from the defect"}, {"uncorrected_energy_over_this_in_hse06_ev": 1.08, "unpaired_electrons": 2}], "unpaired_electrons_tried_in_either_method": [0, 2], "starts": {"HSE06": 5, "r²SCAN": 21}, "largest_force_ev_per_angstrom": 0.034, "relaxed_positions_of_atoms_that_moved_over_0.15_angstrom": {"Hf1": [4.84, 5.42, 3.41], "Hf3": [10.7, 9.14, 4.39], "Hf4": [8.78, 0.25, 9.89], "Hf8": [9.49, 2.96, 8.17], "Hf10": [10.03, 4.15, 4.52], "Hf14": [4.08, 2.82, 0.82], "Hf15": [3.94, 3.66, 5.94], "Hf17": [4.76, 7.3, 6.16], "Hf19": [1.58, 5.86, 6.07], "Hf21": [9.48, 2.64, 1.68], "Hf23": [10.39, 8.82, 8.06], "Hf26": [8.91, 1.24, 5.32], "Hf27": [3.77, 10.85, 5.86], "Hf30": [5.57, 1.45, 4.08], "Hf34": [7.01, 4.08, 5.43], "O40": [9.82, 6.12, 3.88], "O41": [1.16, 7.54, 4.93], "O45": [8.86, 8.5, 4.02], "O46": [3.9, 3.18, 9.64], "O52": [0.35, 6.79, 7.86], "O53": [10.59, -0.36, 9.1], "O58": [8.87, 2.56, 3.61], "O59": [3.9, 1.71, 5.34], "O61": [5.28, 3.49, 4.08], "O62": [5.46, 10.58, 4.54], "O64": [0.19, 5.5, 0.64], "O67": [5.09, 5.35, 5.71], "O68": [10.12, 1.31, 7.01], "O69": [8.88, 3.25, 6.21], "O70": [6.53, 8.18, 5.19], "O72": [10.33, 2.19, -0.56], "O74": [11.21, 4.88, 5.85], "O78": [8.69, 7.79, 6.9], "O80": [2.78, 4.91, 4.76], "O81": [3.54, 8.87, 5.67], "O83": [7.39, 5.62, 6.64], "O84": [2.28, 1.52, 2.32], "O85": [3.61, 4.55, 1.93], "O86": [4.18, 7.12, 4.11], "O88": [6.85, 5.61, 3.9], "O89": [5.96, 3.62, 0.7], "O92": [8.95, 4.96, 8.66], "O94": [10.02, 9.98, 0.28], "O96": [10.99, 1.34, 1.79], "O97": [1.48, 9.16, 8.23], "O99": [5.48, 3.25, 7.27], "O100": [10.74, 9.66, 6.28], "O101": [1.68, 11.21, 5.68], "O102": [6.96, 1.96, 5.35], "O103": [10.37, 11.13, 4.03], "O107": [10.72, 4.11, 2.55], "H108": [0.16, 2.17, 4.86]}}]}